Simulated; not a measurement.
{"formula": "CrGa", "space_group": "R-3m", "property": "electric field gradients and quadrupole couplings", "method": {"name": "r²SCAN", "program": "dft", "known_error": "In our tests on 74 crystals, none a known magnet or with a U, 83 quadrupole couplings lay typically 10% from the measured ones, but small ones can be far off, and in four salts with nearly degenerate d orbitals Fe's Mössbauer splittings were mostly 1.6 to 3 times too large."}, "notes": ["The gradients are for atoms at rest. Vzz is the tensor's principal value of largest size. A coupling is the size of eQVzz/h, for the isotope's tabulated quadrupole moment Q (Stone, IAEA, INDC(NDS)-0833, 2021). A site's number counts its element's sites in the structure's order.", "The gradients are those of the magnetic state, whose order, uneven filling of the orbitals or slight distortion can give a site a gradient or an asymmetry that the structure's symmetry forbids. Where it makes a site's atoms differ, the largest is given. An NQR line leaves out the hyperfine field of that order, which would split it.", "The remaining notes are on the crystal's structure and ground state.", "A real form can lie above another if it is made at high pressure or temperature. DFT can also misrank two forms, as r²SCAN puts rutile above anatase, and hcp Co above bcc.", "r²SCAN puts the magnetic metals Cr, Fe and Co too low in energy beside many of their compounds, so one that has been made can seem unstable, most of all where that element is among its competing phases.", "r²SCAN can give a metal moments that are too large, or that the real one lacks, and can choose the wrong order.", "r²SCAN's large moments on Cr made several metals' volumes over 5% too large in our tests."], "caution": "Some of these results are doubtful; see the notes after them.", "structure": {"cell": {"a": 12.985, "c": 7.963}, "sites": [["Cr", "3a", 0, 0, 0], ["Cr", "18h", 0.0744, 0.9256, 0.2527], ["Cr", "18h", 0.1196, 0.8804, 0.5779], ["Ga", "3b", 0, 0, 0.5], ["Ga", "18f", 0.3814, 0, 0], ["Ga", "18h", 0.115, 0.885, 0.9229]], "relaxed_in": "r²SCAN", "starting_structure": "a calculated one from the Materials Project"}, "values": {"sites": {"Cr1": {"Vzz_1e21_V_per_m2": -6.22, "asymmetry": 0.0, "isotope": "53Cr", "quadrupole_coupling_size_MHz": 22.5, "highest_NQR_line_MHz": 11.3}, "Cr2": {"Vzz_1e21_V_per_m2": -1.87, "asymmetry": 0.59, "isotope": "53Cr", "quadrupole_coupling_size_MHz": 6.77, "highest_NQR_line_MHz": 3.58}, "Cr3": {"Vzz_1e21_V_per_m2": 0.92, "asymmetry": 0.92, "isotope": "53Cr", "quadrupole_coupling_size_MHz": 3.33, "highest_NQR_line_MHz": 1.89}, "Ga1": {"Vzz_1e21_V_per_m2": -6.6, "asymmetry": 0.0, "Vzz_axis": "along c", "isotope": "69Ga", "quadrupole_coupling_size_MHz": 27.3, "highest_NQR_line_MHz": 13.7}, "Ga2": {"Vzz_1e21_V_per_m2": -9.89, "asymmetry": 0.29, "Vzz_axis": "at 18° to its shortest bond (to Cr)", "isotope": "69Ga", "quadrupole_coupling_size_MHz": 40.9, "highest_NQR_line_MHz": 20.7}, "Ga3": {"Vzz_1e21_V_per_m2": 10.6, "asymmetry": 0.86, "Vzz_axis": "at right angles to c", "isotope": "69Ga", "quadrupole_coupling_size_MHz": 44.0, "highest_NQR_line_MHz": 24.5}}}, "ground_state": {"method": "r²SCAN", "program": "dft", "energy_above_hull_meV_per_atom": 59, "magnetic_order": "ferrimagnetic"}, "notes_on_the_results": {"notes": ["By Löwdin's projections, Ga1's p orbital along the axis of Vzz holds 1.00 electrons, and the two across it 0.91 each on average; Ga2's p orbital along the axis of Vzz holds 0.91 electrons, and the two across it 0.68 each on average; Ga3's p orbital along the axis of Vzz holds 0.58 electrons, and the two across it 0.84 each on average. These counts move charge from anions to cations, so they compare only between sites with like neighbours, and to about 0.03 electron. In our tests such counts followed large changes of a gradient, but not always those of about 10%.", "At Cr1, Cr2 and Cr3, a coarser mesh of k-points may change the gradient by up to a quarter, or by 0.04 × 10²¹ V/m² where it is small.", "Where the asymmetry is near 1, Vzz's sign and axis say little.", "The remaining notes are on the crystal's structure and ground state.", "The crystal lies 59 meV per atom above another structure of this formula, one built by analogy with a form of MnGa, in space group P4/mmm."]}, "run_times": {"this_property": ["r²SCAN single point with electric field gradients, 2 runs (26 atoms, spin-polarised): 54 s (175 k-points) and 67 s (256 k-points) on 16 vCPUs (AMD EPYC).", "r²SCAN single point (26 atoms, 256 k-points, spin-polarised): 87 s on 16 vCPUs (AMD EPYC).", "Together these used 55 vCPU-minutes."]}}